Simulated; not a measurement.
{"formula": "La2PtSe", "space_group": "P6_3/mmc", "property": "relaxed structure and formation energy", "method": {"name": "r²SCAN+rVV10", "program": "our DFT code"}, "notes": ["A learned potential took the relaxation's first steps, and DFT finished it. No distortion of lower symmetry was looked for, except any that an order of spins or orbitals brings, so the crystal may be unstable against one.", "The values with spin–orbit coupling rest on a further run, with no atom moved. All the others leave it out. In our tests on six compounds, our DFT code and VASP differed by 0.01 eV per atom on average in the coupling's effect on the formation energy.", "The hull is built from a list of measured and predicted phases of these elements, in the same method. Most of those were relaxed by a learned potential and then loosely by DFT, which in a few left the potential's cell as it was.", "In our tests the cohesive energies of 22 transition metals missed by 0.4 eV per atom on average, and a compound carries its elements' errors in proportion.", "The states at the Fermi level are averaged over about 0.1 eV.", "The formation energy is relative to double hcp La, fcc Pt and trigonal Se.", "Our list of phases has no other structure of this formula, so none was compared."], "values": {"formation_energy_eV_per_atom": -1.664, "energy_above_hull_meV_per_atom": 92, "cohesive_energy_eV_per_atom": 5.98, "band_gap_eV": 0.0, "states_at_fermi_level_per_eV_per_atom": 0.29, "unenhanced_sommerfeld_coefficient_mJ_per_K2_per_mol_of_atoms": 0.68, "density_g_per_cm3": 8.06, "volume_Å3_per_atom": 28.43, "magnetic_order": "none", "formation_energy_with_spin_orbit_eV_per_atom": -1.65, "band_gap_with_spin_orbit_eV": 0.0, "states_at_fermi_level_with_spin_orbit_per_eV_per_atom": 0.27, "dimensions_of_bonding": 3, "is_polar": false, "nearest_neighbours_Å": {"La–Pt": 2.95, "La–Se": 3.18}, "neighbours": {"La": "3 Pt at 2.95 Å and 3 Se at 3.18 Å", "Pt": "6 La at 2.95 Å [octahedron]", "Se": "6 La at 3.18 Å [SeLa₆ trigonal prism]"}, "lowest_mixture_of_other_formulas": [{"formula": "LaPt", "space_group": "Cmcm", "share_of_atoms": 0.5, "formation_energy_eV_per_atom": -1.237, "structure_is_from": "the Materials Project"}, {"formula": "LaSe", "space_group": "Fm-3m", "share_of_atoms": 0.5, "formation_energy_eV_per_atom": -2.274, "structure_is_from": "the Materials Project"}], "energy_above_that_mixture_meV_per_atom": 92}, "structure": {"cell": {"a": 4.161, "c": 15.168}, "sites": [["La", "4f", "1/3", "2/3", 0.613], ["Pt", "2a", 0, 0, 0], ["Se", "2c", "1/3", "2/3", 0.25]], "relaxed_in": "r²SCAN+rVV10", "before_relaxation": {"source": "a calculated one from the Alexandria database", "space_group": "P6_3/mmc", "cell": {"a": 4.187, "c": 15.24}, "sites": [["La", "4f", "1/3", "2/3", 0.6131], ["Pt", "2a", 0, 0, 0], ["Se", "2c", "1/3", "2/3", 0.25]]}}, "notes_on_the_results": {"notes": ["Through its 3 Se, La shares a face with 1 La, and corners with 12 La (La–Se–La 82 to 136°). That count leaves out Pt.", "No lower state came from starting with parallel spins.", "It has no gap, as the valence and conduction bands overlap, by at least 0.38 eV.", "With spin–orbit coupling it has no gap, as the valence and conduction bands overlap by at least 0.21 eV. Without it there is none, as they overlap by at least 0.38 eV. The two overlaps come from different k-points, so a change in them needn't all be the coupling's."], "on_the_method": {"known_error": "On compounds with a large volume per atom in our tests, it missed measured formation enthalpies by 0.06 eV per atom and volumes by 1.7% on average. Its competing phases and elements may have used any of our builds. Put on one zero, their energies agreed within 0.13 meV per atom in nine of ten, but about one magnetic run in fifty ended in another state."}}, "run_times": {"relaxation_and_ground_state": ["The learned potential PET-MAD, first guess at the structure, which DFT may not use (8 atoms): 19 s on 4 vCPUs (AMD EPYC).", "Our DFT code, r²SCAN+rVV10 single point, 5 runs (8 atoms): from 16 s (243 k-points, light settings) to 31 s (576 k-points) on 4 vCPUs (Intel Xeon), summing to 2.0 min.", "Our DFT code, r²SCAN+rVV10 relaxation (8 atoms, 243 k-points, 5 steps): 11 s on 16 vCPUs (Intel Xeon).", "Our DFT code, r²SCAN+rVV10 single point with band energies, 2 runs (8 atoms, 300 k-points): 11 s (bands at 108 k-points) and 62 s (bands at 287 k-points) on 16 vCPUs (Intel Xeon).", "Our DFT code, r²SCAN+rVV10 single point with band energies, 2 runs (8 atoms, 300 k-points, bands at 16 k-points): 14 to 21 s each on 4 vCPUs (Intel Xeon).", "Our DFT code, r²SCAN+rVV10 single point with density of states (8 atoms, 98 k-points, 784-point k-mesh for the density of states): 29 s on 4 vCPUs (Intel Xeon).", "Our DFT code, r²SCAN+rVV10+SOC single point with density of states (8 atoms, 98 k-points, 784-point k-mesh for the density of states): 91 s on 16 vCPUs (Intel Xeon).", "Our DFT code, r²SCAN+rVV10+SOC single point with band energies (8 atoms, 98 k-points, bands at 10 k-points): 19 s on 16 vCPUs (Intel Xeon).", "Together these used 65 vCPU-minutes."]}}